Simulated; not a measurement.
{"formula": "CaSbO2Br", "space_group": "P2_1/m", "property": "Mössbauer parameters", "of": {"nucleus": "121Sb"}, "method": {"name": "r²SCAN", "program": "dft", "known_error": "In our tests its isomer shifts missed 16 measured ones by 0.5 mm/s on average, and its quadrupole couplings missed 83 measured ones of various elements, three of them Sb's, by 10% in the median."}, "notes": ["The parameters are for atoms at rest. Velocities are for the γ ray of 37.13 keV. The coupling is eQVzz, for the ground level's tabulated quadrupole moment Q of −543 mb (Stone, IAEA, INDC(NDS)-0833, 2021).", "The isomer shift is against InSb, from the density at the nucleus by a straight line that is fitted to the measured shifts of 16 sites. In our tests that line put InSb itself at +0.47 mm/s, and not at zero. How well it ranks similar crystals hasn't been tested.", "Spin–orbit coupling is left out, which can move the gradients at and beside Sb. In our tests it moved some heavy elements' by next to nothing, and Bi's in Bi₂Se₃ by over half.", "The remaining notes are on the crystal's structure and ground state.", "The gap in r²SCAN is typically 20 to 30% too narrow, by our tests."], "structure": {"cell": {"a": 6.775, "b": 4.053, "c": 7.637, "beta": 104.5}, "sites": [["Ca", "2e", 0.1733, 0.25, 0.4249], ["Sb", "2e", 0.1553, 0.25, 0.9077], ["O", "2e", 0.9698, 0.25, 0.0895], ["O", "2e", 0.9902, 0.25, 0.6554], ["Br", "2e", 0.5645, 0.25, 0.3152]], "relaxed_in": "r²SCAN", "starting_structure": "a calculated one, made by putting other elements into a structure from the Materials Project or the Crystallography Open Database and relaxing it with the learned potential PET-OMat"}, "values": {"sites": {"Sb": {"isomer_shift_mm_per_s": -4.39, "quadrupole_coupling_mm_per_s": 15.45, "Vzz_1e21_V_per_m2": -35.2, "asymmetry": 0.5, "Vzz_axis": "at 38° to its shortest bond (to O)"}}}, "ground_state": {"method": "r²SCAN", "program": "dft", "energy_above_hull_meV_per_atom": 0, "magnetic_order": "none"}, "notes_on_the_results": {"notes": ["By Löwdin's projections, Sb's valence shell holds 1.71 s and 1.91 p electrons, of which the p orbital along the axis of Vzz holds 0.83 electrons, and the two across it 0.54 each on average. These counts move charge from anions to cations, so they compare only between sites with like neighbours, and to about 0.03 electron. In our tests such counts followed large changes of a gradient, but not always those of about 10%. In a few test crystals an s electron was worth about −19 mm/s of shift, and a p electron +1."]}, "run_times": {"this_property": ["r²SCAN single point with electric field gradients (10 atoms, 180 k-points): 15 s on 4 vCPUs (Intel Xeon).", "r²SCAN single point (10 atoms, 180 k-points): 23 s on 4 vCPUs (Intel Xeon).", "Together these used 2.5 vCPU-minutes."]}}